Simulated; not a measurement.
{"formula": "Ac2HgPuO8", "space_group": "P2/m", "property": "orbital make-up of the electronic states", "method": {"name": "r²SCAN, with Löwdin's projections of the states", "program": "our DFT code", "known_error": "In our tests on 61 crystals, our DFT code and VASP agreed within 0.05 eV on a centre and 1 point on a share nine times in ten, but another choice of orbitals often changes a share by 10 to 60% of itself, and typically moves a centre by 0.1 eV, or by 0.3 for an early metal's d and 0.7 for a metal's p."}, "notes": ["Our DFT code projects the states on free atoms' orbitals, made orthogonal by Löwdin's method, and our own script averages over energy, so counts and shares are approximate.", "A shell's centre is the mean energy of the middle 80% of its filled states, over all its element's atoms, and its marks are the means around their 10% and 90% points. Its count includes its share of the bonds, so a formally empty shell has one too.", "What a shell has below the lowest energy that is counted, as in the 2s bands of N, O and F, is left out, so its count can be short.", "Energies are from the valence-band top, and states are counted down to −12 eV, or −17 for Hg 5d. A shell may have gaps between its marks, so its centre is a mean and needn't be a level. Weight in a distant band can pull a mark far out, and the centre too.", "In reality the 5f states of Pu are much changed by spin–orbit coupling and by correlation, which are left out, so their figures are only a rough guide.", "The shares of the highest filled and the lowest empty state are means over any states that are degenerate with them. Those within 0.3 eV can differ, since a flatter band nearby can outweigh that state.", "The rest of the states lies in shells that aren't named, such as most elements' outer s, or in no orbital, as between the atoms. Most metals' empty p shells aren't projected on, so their neighbours' counts and shares take in part of that weight.", "The d shells of Ac and Pu are wide enough to take in part of the neighbours' states, so their weight in the filled states can be too high.", "The f shell of Ac is empty in the free atom, so its count is mixed in from other states, and its weight in the filled states depends much on the projection.", "These states are calculated without spin–orbit coupling, which would split Hg 5d.", "The remaining notes are on the crystal's structure and ground state.", "A partly filled 5f shell has several states in r²SCAN, and a calculation can end in one that is up to 0.1 eV per atom above the lowest, with another gap and another ranking of the magnetic orders.", "r²SCAN puts the filled 5f levels of plutonium too high and the empty ones too low, so the real gap may be much wider than r²SCAN's, as it was by 1.5 to 2 eV in our tests of three dioxides.", "r²SCAN can choose the wrong magnetic order, or give one to a crystal that really has none."], "caution": "The crystal's structure or ground state is in some doubt; see the notes after the results.", "structure": {"cell": {"a": 4.436, "b": 8.219, "c": 5.46, "beta": 97.47}, "sites": [["Hg", "1a", 0, 0, 0], ["Ac", "2l", 0.5, 0.2496, 0.5], ["Pu", "1b", 0, 0.5, 0], ["O", "2m", 0.3286, 0, 0.2805], ["O", "2n", 0.397, 0.5, 0.2131], ["O", "4o", 0.0745, 0.3221, 0.773]], "relaxed_in": "r²SCAN", "starting_structure": "a calculated one from the Alexandria database"}, "values": {"filled_shells": {"Hg 5d": {"electrons_per_atom": 9.6, "centre_eV": -5.14, "lower_mark_eV": -5.8, "upper_mark_eV": -3.0}, "Ac 6d": {"electrons_per_atom": 1.0, "centre_eV": -2.45, "lower_mark_eV": -4.5, "upper_mark_eV": -0.6}, "Ac 5f": {"electrons_per_atom": 0.4, "centre_eV": -1.82, "lower_mark_eV": -4.2, "upper_mark_eV": -0.3}, "Pu 6d": {"electrons_per_atom": 1.6, "centre_eV": -3.68, "lower_mark_eV": -4.3, "upper_mark_eV": -2.3}, "Pu 5f": {"electrons_per_atom": 4.7, "centre_eV": -2.24, "lower_mark_eV": -3.4, "upper_mark_eV": -0.7}, "O 2p": {"electrons_per_atom": 4.6, "centre_eV": -2.02, "lower_mark_eV": -4.1, "upper_mark_eV": -0.4}}, "shares_within_0.3_eV_of_the_valence_band_top_percent": {"O 2p": 79, "Hg 5d": 8, "Pu 5f": 3, "Ac 6d": 3, "Ac 5f": 3, "the rest": 5}, "shares_within_0.3_eV_of_the_conduction_band_bottom_percent": {"Pu 5f": 69, "O 2p": 26, "the rest": 3}, "shares_of_the_highest_filled_state_percent": {"O 2p": 85, "Hg 5d": 9, "Ac 5f": 3, "Ac 6d": 3, "the rest": 1}, "shares_of_the_lowest_empty_state_percent": {"Pu 5f": 74, "O 2p": 22, "the rest": 3}}, "ground_state": {"method": "r²SCAN", "program": "our DFT code", "energy_above_hull_meV_per_atom": 92, "magnetic_order": "antiferromagnetic"}, "notes_on_the_results": {"notes": ["The remaining notes are on the crystal's structure and ground state.", "The ground state's moments on plutonium are the spins alone, without the orbital moments that spin–orbit coupling brings. The real moments on plutonium, and their order, may be quite different, or they may vanish."]}, "run_times": {"this_property": ["Our DFT code, r²SCAN single point with density of states (24 atoms, 80 k-points, 504-point k-mesh for the density of states, spin-polarised): 3.0 min on 16 vCPUs (Intel Xeon)."]}}